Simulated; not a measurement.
{"formula": "Cu2MgSnSe4", "space_group": "Pmn2_1", "property": "electric field gradients and quadrupole couplings", "method": {"name": "r²SCAN", "program": "dft", "known_error": "In our tests on 74 crystals, 83 quadrupole couplings of various elements lay typically 10% from the measured ones, and within 25% four times in five, though small ones can be far off."}, "notes": ["The gradients are for atoms at rest. Vzz is the tensor's principal value of largest size. A coupling is the size of eQVzz/h, for the isotope's tabulated quadrupole moment Q (Stone, IAEA, INDC(NDS)-0833, 2021). A site's number counts its element's sites in the structure's order.", "Spin–orbit coupling is left out, which can move the gradients at and beside Sn. In our tests it moved some heavy elements' by next to nothing, and Bi's in Bi₂Se₃ by over half.", "The remaining notes are on the crystal's structure and ground state.", "r²SCAN puts Cu's and Ag's filled d levels too high, so such a compound's gap is typically 0.6 to 1.1 eV too narrow, and can close."], "structure": {"cell": {"a": 8.169, "b": 7.024, "c": 6.703}, "sites": [["Cu", "4b", 0.2501, 0.1702, 0], ["Mg", "2a", 0, 0.3342, 0.4959], ["Sn", "2a", 0, 0.6694, 0.9969], ["Se", "2a", 0, 0.3198, 0.8822], ["Se", "2a", 0, 0.6851, 0.3819], ["Se", "4b", 0.2504, 0.1495, 0.3599]], "relaxed_in": "r²SCAN", "starting_structure": "a calculated one from the Open Quantum Materials Database"}, "values": {"sites": {"Cu": {"Vzz_1e21_V_per_m2": -1.5, "asymmetry": 0.57, "Vzz_axis": "at 56° to its shortest bond (to Se)", "isotope": "63Cu", "quadrupole_coupling_size_MHz": 7.97, "highest_NQR_line_MHz": 4.19}, "Mg": {"Vzz_1e21_V_per_m2": 0.068, "asymmetry": 0.42, "isotope": "25Mg", "quadrupole_coupling_size_MHz": 0.328, "highest_NQR_line_MHz": 0.095}, "Sn": {"Vzz_1e21_V_per_m2": 0.81, "asymmetry": 0.7}, "Se1": {"Vzz_1e21_V_per_m2": 26.8, "asymmetry": 0.01}, "Se2": {"Vzz_1e21_V_per_m2": 27.7, "asymmetry": 0.1}, "Se3": {"Vzz_1e21_V_per_m2": 26.7, "asymmetry": 0.12}}}, "ground_state": {"method": "r²SCAN", "program": "dft", "energy_above_hull_meV_per_atom": 25, "magnetic_order": "none"}, "notes_on_the_results": {"notes": ["By Löwdin's projections, Cu's d orbitals hold 9.83 electrons, and dxy + dx²−y² − (dxz + dyz)/2 − dz² is −0.03, with z along the axis of Vzz. These counts move charge from anions to cations, so they compare only between sites with like neighbours, and to about 0.03 electron. A positive imbalance makes Vzz more positive, but uneven p orbitals, which aren't counted, often outweigh it."]}, "run_times": {"this_property": ["r²SCAN single point with electric field gradients (16 atoms, 96 k-points): 42 s on 4 vCPUs (AMD EPYC).", "r²SCAN single point (16 atoms, 96 k-points): 65 s on 4 vCPUs (AMD EPYC).", "Together these used 7.1 vCPU-minutes."]}}